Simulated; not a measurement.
{"material": "ZrOs₂ on ZnO(000-1)", "family": "contacts to zinc oxide and gallium oxide", "design": {"semiconductor": "ZnO", "face": "(000-1)", "contact": "ZrOs2"}, "name": "ZrOs₂ on ZnO(000-1)", "semiconductor": "ZnO", "semiconductor_face": "(000-1)", "contact": "ZrOs2", "contact_structure": "relaxed from COD 1539255", "contact_space_group": "P6_3/mmc", "spin": "none, so any magnetic order is left out", "terminating_element": null, "segregated_element": null, "method": "Periodic cells of alternating semiconductor and contact, each with two interfaces and its own orientation of the contact, which takes the strain. The learned potential PET-MAD chose each cell's endings and arrangement. Our DFT code then relaxed all but the semiconductor's middle in r²SCAN (PAW, 480 eV). A barrier joins r²SCAN's Fermi level to the bulk's HSE06 band edges through the electrostatic potential in that middle, with spin–orbit coupling in the valence edge. It is the named face's, and the interface energy is the mean of that face's and the opposite one's. The interface energy is against the bulk semiconductor and the strained contact, whose strain energy is the learned potential's, at the chemical potentials given, which are in the middle of any range that is left free, and against the pure element for any added atoms. That with no reservoir has each cell at the potentials that favour it least, of those that the two crystals allow. A relaxation has settled once its forces are under 0.12 eV/Å and the next step promises under 0.03 eV, or once they are under 0.35 eV/Å and two steps have gained under 0.03 eV.", "check_against_measurements": {"summary": "This method failed its comparison with measurements on such contacts. Against published electron barriers of 28 contacts on ZnO and β-Ga₂O₃, it was 0.57 eV off (root mean square), and 0.28 eV too low on average. The difference between two contacts was 0.75 eV off, which is worse than the 0.25 eV of predicting none, as it makes barriers vary with the metal far more than measured ones do. Compounds and interface energies are unchecked. That comparison came before the search was made to favour stoichiometric faces, and a rerun of most of its cases was still worse than predicting none. The calculated gaps of ZnO and β-Ga₂O₃ are only 2.50 and 4.19 eV, against a measured 3.35 (as quoted in Allen's thesis, University of Canterbury, 2008) and 4.88 (as quoted by Mock et al., Physical Review B 96, 245205, 2017), so hole barriers are probably too low. So these values are this method's, and aren't known to be a real contact's.", "properties": {}}, "notes": ["on this polar face the barrier is rough, as the potential's slope in the semiconductor's middle is followed in a straight line to the face", "every interface is clean and at 0 K; the search lets the outer 3 to 4 Å of each crystal mix, which for a reactive metal can take up most or all of the contact, as that may be only 11 Å thick", "the search is short and can miss the lowest arrangement, and the barriers have no image lowering or band bending", "the k-mesh is shifted to leave out the zone's centre, so states at a band's very edge aren't sampled; a negative barrier means that the Fermi level lies in the band, and its size is rough", "VASP supplied the band edges' small steps from the k-mesh to the true extrema, and the spin–orbit shift", "in choosing the cells, any more or less O than a stoichiometric face has was priced at whichever end of the semiconductor's range of chemical potentials favours it least", "the search could add or remove outer atoms, so the element that meets the contact needn't be the one that usually ends this face"], "caution": "Some of these results are doubtful; see the notes after them.", "electron_barrier_eV": -0.15, "hole_barrier_eV": 2.65, "hse06_band_gap_eV": 2.5, "interface_energy_J_per_m2": -1.92, "interface_energy_with_no_reservoir_J_per_m2": 0.13, "values_are": "means over the cells", "cells_without_a_result": 0, "barrier_standard_error_eV": 0.27, "barrier_standard_error_is": "from the 0.27 eV by which such a contact's cells usually scatter", "chemical_potentials_against_the_elements_eV": {"Zn": -1.64, "O": -1.64, "Zr": -0.65, "Os": -0.32}, "cells": [{"contact_face": "(0001)", "contact_strains_percent": [-4.8, -4.8], "area_angstrom2": 63.6, "formula": "O63Os51Zn56Zr33", "electron_barrier_eV": -0.15, "hole_barrier_eV": 2.65, "interface_energy_J_per_m2": -1.92, "rough_electron_barrier_at_the_opposite_face_eV": -0.17, "depth_of_the_deepest_atom_whose_bonding_differs_from_the_bulks_angstrom": 5.3, "k_mesh": [4, 4, 1], "largest_force_eV_per_angstrom": 0.322, "relaxation_settled": true, "thickest_mixed_layer_angstrom": 1.9, "contact_atoms": 84, "contact_atoms_over_3.6_angstrom_from_the_semiconductors": 59, "structure_from_the_learned_potential": {"lattice_angstrom": [[6.478, 5.61, 0.0], [-8.097, 2.805, 0.0], [6.435, 1.04, 44.011]], "species": ["Os", "Os", "Os", "Os", "Os", "Os", "Os", "Os", "Os", "Zr", "Zr", "Os", "Os", "Zr", "Os", "Zr", "Zr", "O", "O", "O", "O", "O", "O", "Zr", "O", "Zr", "Zr", "O", "O", "O", "O", "Zn", "O", "Zn", "O", "O", "Zn", "Zn", "Zn", "Zn", "Zn", "Zn", "Zn", "Zn", "Zn", "Zn", "Zn", "Zn", "O", "O", "O", "O", "O", "O", "O", "Zn", "Zn", "Zn", "Zn", "Zn", "Zn", "Zn", "O", "O", "O", "O", "O", "O", "O", "Zn", "Zn", "Zn", "Zn", "Zn", "Zn", "Zn", "O", "O", "O", "O", "O", "O", "O", "Zn", "Zn", "Zn", "Zn", "Zn", "Zn", "Zn", "O", "O", "O", "O", "O", "O", "O", "Zn", "Zn", "Zn", "Zn", "Zn", "Zn", "Zn", "O", "O", "O", "O", "O", "O", "O", "Zn", "Zn", "Zn", "Zn", "Zn", "Zn", "Zn", "O", "O", "O", "O", "O", "O", "O", "Zn", "Zn", "Zn", "Zn", "Zn", "O", "O", "O", "Zr", "Zn", "Zn", "O", "O", "O", "O", "Zr", "Zr", "Zr", "Os", "Os", "Os", "Zr", "Zr", "Zr", "Os", "Os", "Os", "Os", "Os", "Os", "Os", "Os", "Os", "Zr", "Zr", "Zr", "Os", "Os", "Os", "Zr", "Zr", "Zr", "Os", "Os", "Os", "Os", "Os", "Os", "Os", "Os", "Os", "Zr", "Zr", "Zr", "Os", "Os", "Os", "Zr", "Zr", "Zr", "Os", "Os", "Os", "Os", "Os", "Os", "Os", "Os", "Os", "Zr", "Zr", "Zr", "Os", "Os", "Os", "Zr", "Zr", "Zr"], "cartesian_positions_angstrom": [[4.161, 6.806, -15.075], [-5.644, 4.909, -14.968], [-0.726, 5.844, -14.976], [3.295, 4.417, -14.964], [-3.254, 5.362, -14.983], [-1.516, 3.439, -14.978], [1.621, 6.352, -14.929], [-0.028, 8.16, -14.854], [0.041, 1.668, -14.395], [-2.496, 7.596, -13.269], [-4.03, 3.148, -13.297], [3.012, 6.128, -12.862], [-1.826, 4.869, -12.896], [1.56, 3.688, -12.691], [-6.574, 3.74, -12.408], [0.402, 6.537, -11.76], [-1.289, 2.286, -11.799], [-0.142, 4.215, -11.652], [4.72, 5.763, -11.654], [-1.72, 6.554, -11.595], [-2.977, 3.69, -11.426], [2.298, 6.641, -10.968], [2.72, 3.822, -10.893], [-4.573, 4.773, -10.577], [-6.459, 4.022, -10.303], [-1.519, 8.163, -10.122], [3.479, 5.52, -9.767], [0.007, 6.902, -9.68], [-1.404, 1.434, -9.726], [-3.164, 6.942, -9.348], [-4.176, 4.271, -8.686], [0.934, 6.649, -7.833], [2.928, 5.64, -7.837], [-1.056, 1.818, -7.857], [-1.514, 8.553, -7.753], [1.668, 2.78, -7.463], [-5.962, 3.577, -7.725], [-2.439, 4.044, -7.82], [0.197, 4.168, -7.621], [3.546, 3.341, -7.613], [-1.959, 6.528, -7.628], [-4.879, 2.711, -5.7], [-3.206, 5.603, -5.559], [-1.658, 2.812, -5.588], [0.036, 5.671, -5.597], [0.01, 0.034, -5.519], [1.603, 2.803, -5.419], [3.225, 5.623, -5.685], [-6.476, 3.728, -4.907], [3.252, 3.773, -4.942], [-3.282, 3.728, -4.942], [-1.583, 6.576, -4.914], [-1.642, 0.92, -4.981], [-0.043, 3.772, -4.923], [1.674, 6.52, -4.895], [-6.478, 3.74, -2.929], [3.239, 3.74, -2.929], [-3.239, 3.74, -2.929], [-1.619, 6.545, -2.929], [-1.619, 0.935, -2.929], [0.0, 3.74, -2.929], [1.619, 6.545, -2.929], [-4.858, 2.805, -2.296], [-3.239, 5.61, -2.296], [-1.619, 2.805, -2.296], [0.0, 5.61, -2.296], [0.0, 0.0, -2.296], [1.619, 2.805, -2.296], [3.239, 5.61, -2.296], [-4.858, 2.805, -0.316], [-3.239, 5.61, -0.316], [-1.619, 2.805, -0.316], [0.0, 5.61, -0.316], [0.0, 0.0, -0.316], [1.619, 2.805, -0.316], [3.239, 5.61, -0.316], [-6.478, 3.74, 0.316], [3.239, 3.74, 0.316], [-3.239, 3.74, 0.316], [-1.619, 6.545, 0.316], [-1.619, 0.935, 0.316], [0.0, 3.74, 0.316], [1.619, 6.545, 0.316], [-6.478, 3.74, 2.296], [3.239, 3.74, 2.296], [-3.239, 3.74, 2.296], [-1.619, 6.545, 2.296], [-1.619, 0.935, 2.296], [0.0, 3.74, 2.296], [1.619, 6.545, 2.296], [-4.858, 2.805, 2.929], [-3.239, 5.61, 2.929], [-1.619, 2.805, 2.929], [0.0, 5.61, 2.929], [0.0, 0.0, 2.929], [1.619, 2.805, 2.929], [3.239, 5.61, 2.929], [-4.828, 2.802, 4.884], [-3.216, 5.603, 4.893], [-1.635, 2.831, 4.899], [-0.017, 5.622, 4.888], [-0.007, -0.042, 4.897], [1.629, 2.809, 4.894], [3.215, 5.594, 4.893], [-6.472, 3.722, 5.471], [3.268, 3.726, 5.554], [-3.252, 3.76, 5.62], [-1.621, 6.519, 5.642], [-1.629, 0.938, 5.458], [0.004, 3.752, 5.519], [1.603, 6.548, 5.556], [-6.436, 3.693, 7.401], [-1.651, 0.947, 7.393], [1.545, 6.55, 7.505], [0.025, 3.784, 7.469], [3.328, 3.723, 7.505], [-3.315, 3.766, 7.591], [-1.556, 6.487, 7.626], [1.663, 2.784, 7.985], [6.456, 5.623, 8.003], [-1.635, 2.827, 8.028], [3.25, 5.605, 8.034], [0.027, 5.543, 8.345], [-4.908, 2.802, 8.258], [-3.205, 5.626, 8.471], [2.695, 5.686, 9.9], [0.126, 0.395, 9.859], [1.557, 2.546, 9.878], [-1.513, 2.694, 9.918], [-4.692, 2.282, 10.249], [3.003, 3.786, 10.445], [-1.438, 6.92, 10.546], [-3.211, 3.637, 10.648], [-3.194, 5.723, 10.607], [0.24, 5.582, 10.521], [0.039, 2.08, 11.658], [-5.626, 2.488, 12.154], [3.177, 6.825, 12.294], [4.612, 4.343, 12.291], [-2.028, 5.156, 12.369], [2.394, 3.929, 12.548], [-1.105, 7.599, 12.558], [-2.465, 3.103, 12.672], [-0.15, 4.773, 13.254], [-5.412, 4.2, 13.335], [4.653, 6.052, 13.529], [1.75, 6.871, 13.822], [-3.137, 5.906, 14.067], [0.247, 2.158, 14.269], [-0.631, 6.389, 15.337], [-3.847, 3.546, 15.363], [3.421, 4.999, 15.633], [1.062, 4.548, 15.59], [-2.228, 1.769, 15.697], [5.924, 5.416, 15.72], [2.654, 2.676, 15.708], [-1.436, 4.048, 15.718], [-6.274, 3.059, 15.772], [1.827, 6.867, 17.203], [-3.007, 5.911, 17.266], [0.246, 2.214, 17.362], [-5.129, 4.068, 17.894], [4.544, 5.935, 17.904], [-0.288, 5.021, 17.856], [-0.84, 7.794, 18.502], [2.413, 4.09, 18.507], [-2.481, 3.127, 18.498], [-4.878, 2.635, 20.133], [4.838, 4.507, 20.132], [-0.022, 3.582, 20.086], [0.805, 5.962, 20.127], [-4.05, 5.026, 20.139], [-0.814, 1.285, 20.13], [3.184, 6.418, 20.141], [-1.668, 5.48, 20.123], [1.574, 1.74, 20.098], [-0.838, 7.814, 21.756], [2.395, 4.069, 21.757], [-2.454, 3.138, 21.756], [-5.164, 4.069, 22.356], [4.558, 5.939, 22.363], [-0.296, 5.002, 22.365], [1.854, 6.869, 22.977], [-2.996, 5.941, 22.967], [0.237, 2.209, 22.966], [5.936, 5.461, 24.593], [1.063, 4.527, 24.656], [-3.786, 3.593, 24.59], [-0.58, 6.429, 24.618], [2.663, 2.696, 24.583], [-2.2, 1.759, 24.597], [-6.268, 3.11, 24.583], [3.452, 4.982, 24.592], [-1.409, 4.047, 24.6], [1.856, 6.892, 26.228], [-2.988, 5.949, 26.215], [0.246, 2.178, 26.219], [-5.178, 4.079, 26.806], [4.571, 5.938, 26.815], [-0.315, 4.979, 26.872], [-0.804, 7.779, 27.575], [2.39, 4.081, 27.447], [-2.428, 3.154, 27.478]]}, "structure_relaxed_in_r2scan": {"lattice_angstrom": [[6.478, 5.61, 0.0], [-8.097, 2.805, 0.0], [6.818, 1.1, 44.112]], "species": ["Os", "Os", "Os", "Os", "Os", "Os", "Os", "Os", "Os", "Zr", "Zr", "Os", "Os", "Zr", "Os", "Zr", "Zr", "O", "O", "O", "O", "O", "O", "Zr", "O", "Zr", "Zr", "O", "O", "O", "O", "Zn", "O", "Zn", "O", "O", "Zn", "Zn", "Zn", "Zn", "Zn", "Zn", "Zn", "Zn", "Zn", "Zn", "Zn", "Zn", "O", "O", "O", "O", "O", "O", "O", "Zn", "Zn", "Zn", "Zn", "Zn", "Zn", "Zn", "O", "O", "O", "O", "O", "O", "O", "Zn", "Zn", "Zn", "Zn", "Zn", "Zn", "Zn", "O", "O", "O", "O", "O", "O", "O", "Zn", "Zn", "Zn", "Zn", "Zn", "Zn", "Zn", "O", "O", "O", "O", "O", "O", "O", "Zn", "Zn", "Zn", "Zn", "Zn", "Zn", "Zn", "O", "O", "O", "O", "O", "O", "O", "Zn", "Zn", "Zn", "Zn", "Zn", "Zn", "Zn", "O", "O", "O", "O", "O", "O", "O", "Zn", "Zn", "Zn", "Zn", "Zn", "O", "O", "O", "Zr", "Zn", "Zn", "O", "O", "O", "O", "Zr", "Zr", "Zr", "Os", "Os", "Os", "Zr", "Zr", "Zr", "Os", "Os", "Os", "Os", "Os", "Os", "Os", "Os", "Os", "Zr", "Zr", "Zr", "Os", "Os", "Os", "Zr", "Zr", "Zr", "Os", "Os", "Os", "Os", "Os", "Os", "Os", "Os", "Os", "Zr", "Zr", "Zr", "Os", "Os", "Os", "Zr", "Zr", "Zr", "Os", "Os", "Os", "Os", "Os", "Os", "Os", "Os", "Os", "Zr", "Zr", "Zr", "Os", "Os", "Os", "Zr", "Zr", "Zr"], "cartesian_positions_angstrom": [[3.781, 6.769, -15.081], [-5.997, 4.88, -14.886], [-1.106, 5.829, -14.984], [2.936, 4.383, -14.913], [-3.611, 5.33, -15.006], [-1.89, 3.409, -14.997], [1.256, 6.33, -14.964], [-0.364, 8.127, -14.832], [-0.356, 1.605, -14.43], [-2.815, 7.58, -13.19], [-4.361, 3.115, -13.291], [2.582, 6.097, -12.862], [-2.238, 4.833, -12.912], [1.231, 3.632, -12.588], [-6.891, 3.712, -12.373], [-0.004, 6.55, -11.791], [-1.673, 2.226, -11.749], [-0.529, 4.124, -11.686], [4.295, 5.72, -11.639], [-2.09, 6.483, -11.559], [-3.314, 3.628, -11.422], [1.874, 6.565, -10.936], [2.36, 3.765, -10.826], [-4.826, 4.742, -10.521], [-6.663, 3.941, -10.205], [-1.787, 8.176, -9.852], [3.129, 5.492, -9.764], [-0.381, 6.785, -9.66], [-1.757, 1.405, -9.712], [-3.505, 6.954, -9.366], [-4.054, 4.102, -8.784], [1.294, 6.931, -7.38], [2.948, 5.928, -7.752], [-1.634, 1.395, -7.649], [-1.656, 8.652, -7.771], [1.844, 2.736, -7.538], [-5.908, 3.634, -7.712], [-2.238, 3.683, -8.088], [0.231, 3.421, -8.214], [4.609, 3.032, -7.832], [-0.67, 5.626, -8.1], [-4.876, 2.871, -5.516], [-3.139, 5.605, -5.506], [-1.655, 2.788, -5.613], [-0.024, 5.586, -5.673], [0.046, -0.033, -5.695], [1.63, 2.849, -5.561], [3.24, 5.58, -5.549], [-6.526, 3.78, -4.894], [3.276, 3.738, -4.919], [-3.243, 3.734, -4.87], [-1.561, 6.587, -4.879], [-1.598, 0.869, -4.949], [-0.028, 3.739, -4.931], [1.646, 6.537, -4.913], [-6.478, 3.74, -2.929], [3.239, 3.74, -2.929], [-3.239, 3.74, -2.929], [-1.619, 6.545, -2.929], [-1.619, 0.935, -2.929], [0.0, 3.74, -2.929], [1.619, 6.545, -2.929], [-4.858, 2.805, -2.296], [-3.239, 5.61, -2.296], [-1.619, 2.805, -2.296], [0.0, 5.61, -2.296], [0.0, 0.0, -2.296], [1.619, 2.805, -2.296], [3.239, 5.61, -2.296], [-4.858, 2.805, -0.316], [-3.239, 5.61, -0.316], [-1.619, 2.805, -0.316], [0.0, 5.61, -0.316], [0.0, 0.0, -0.316], [1.619, 2.805, -0.316], [3.239, 5.61, -0.316], [-6.478, 3.74, 0.316], [3.239, 3.74, 0.316], [-3.239, 3.74, 0.316], [-1.619, 6.545, 0.316], [-1.619, 0.935, 0.316], [0.0, 3.74, 0.316], [1.619, 6.545, 0.316], [-6.478, 3.74, 2.296], [3.239, 3.74, 2.296], [-3.239, 3.74, 2.296], [-1.619, 6.545, 2.296], [-1.619, 0.935, 2.296], [0.0, 3.74, 2.296], [1.619, 6.545, 2.296], [-4.858, 2.805, 2.929], [-3.239, 5.61, 2.929], [-1.619, 2.805, 2.929], [0.0, 5.61, 2.929], [0.0, 0.0, 2.929], [1.619, 2.805, 2.929], [3.239, 5.61, 2.929], [-4.832, 2.8, 4.892], [-3.214, 5.603, 4.899], [-1.631, 2.842, 4.905], [-0.016, 5.619, 4.902], [-0.003, -0.05, 4.905], [1.614, 2.8, 4.907], [3.197, 5.59, 4.91], [-6.472, 3.715, 5.473], [3.26, 3.709, 5.519], [-3.256, 3.757, 5.608], [-1.621, 6.512, 5.64], [-1.63, 0.941, 5.401], [0.001, 3.754, 5.537], [1.589, 6.556, 5.563], [-6.436, 3.676, 7.42], [-1.653, 0.956, 7.337], [1.555, 6.553, 7.542], [-0.001, 3.776, 7.515], [3.31, 3.69, 7.491], [-3.298, 3.779, 7.594], [-1.548, 6.498, 7.65], [1.645, 2.769, 7.973], [6.452, 5.634, 7.959], [-1.645, 2.824, 8.026], [3.236, 5.578, 7.9], [0.036, 5.552, 8.365], [-4.89, 2.818, 8.284], [-3.201, 5.632, 8.441], [3.072, 5.804, 9.874], [-0.157, 0.486, 9.84], [1.554, 2.504, 9.87], [-1.891, 2.231, 9.896], [-4.644, 2.31, 10.29], [3.028, 3.796, 10.352], [-1.485, 7.022, 10.48], [-3.094, 3.707, 10.687], [-3.168, 5.785, 10.586], [0.447, 5.614, 10.468], [0.034, 2.118, 11.666], [-5.62, 2.536, 12.105], [3.24, 7.027, 12.427], [4.503, 4.398, 12.275], [-1.92, 5.391, 12.413], [2.42, 3.884, 12.452], [-1.085, 7.57, 12.486], [-2.443, 3.29, 12.729], [-0.051, 4.857, 13.268], [-5.34, 4.206, 13.393], [4.759, 6.136, 13.54], [1.769, 6.907, 13.842], [-3.151, 6.008, 14.119], [0.274, 2.208, 14.277], [-0.597, 6.465, 15.516], [-3.812, 3.629, 15.55], [3.445, 5.047, 15.618], [1.092, 4.575, 15.644], [-2.195, 1.832, 15.745], [5.926, 5.486, 15.773], [2.656, 2.73, 15.764], [-1.421, 4.112, 15.632], [-6.272, 3.111, 15.698], [1.865, 6.906, 17.162], [-2.982, 5.965, 17.256], [0.259, 2.244, 17.372], [-5.138, 4.063, 17.913], [4.531, 5.958, 17.928], [-0.286, 5.046, 17.873], [-0.815, 7.81, 18.592], [2.422, 4.124, 18.596], [-2.464, 3.169, 18.57], [-4.867, 2.659, 20.186], [4.84, 4.534, 20.18], [-0.013, 3.602, 20.171], [0.809, 5.988, 20.166], [-4.044, 5.048, 20.158], [-0.811, 1.315, 20.158], [3.184, 6.44, 20.197], [-1.666, 5.511, 20.187], [1.572, 1.763, 20.173], [-0.843, 7.845, 21.773], [2.401, 4.081, 21.777], [-2.447, 3.158, 21.773], [-5.146, 4.09, 22.42], [4.57, 5.97, 22.423], [-0.286, 5.035, 22.443], [1.854, 6.886, 23.086], [-2.999, 5.963, 23.087], [0.238, 2.25, 23.101], [5.946, 5.496, 24.67], [1.069, 4.573, 24.764], [-3.777, 3.629, 24.665], [-0.572, 6.473, 24.701], [2.657, 2.738, 24.665], [-2.195, 1.796, 24.673], [-6.25, 3.14, 24.646], [3.457, 5.019, 24.649], [-1.403, 4.082, 24.699], [1.859, 6.944, 26.289], [-2.964, 5.994, 26.286], [0.252, 2.197, 26.295], [-5.189, 4.1, 26.899], [4.586, 5.969, 26.895], [-0.347, 5.04, 27.016], [-0.789, 7.806, 27.793], [2.398, 4.11, 27.576], [-2.408, 3.184, 27.642]]}}], "notes_on_the_results": {"notes": ["in cell 1 one or more of the contact's atoms have at least four O neighbours, as in their oxide, which the mixed layer's thickness can miss; the barrier is that of this reacted interface", "in cell 1 the two interfaces together hold much more O than the semiconductor's formula gives, as the search could add and remove atoms; a real contact with less O to draw on could have another barrier", "at electron barriers under 0.37 eV the Fermi level is inside r²SCAN's own conduction band, whose electrons may hold the barrier up", "in its cell the two crystals have mixed, so the interface isn't abrupt: the barrier there is that of the mixed layer found, and not of the contact's own crystal and face, and the interface energy includes the heat of that reaction, as far as this thin cell and short search let it go", "the search could add or remove atoms at the chemical potentials given, as if from a reservoir, and the interface energy includes what that gained; had the two crystals been their only source, with pure elements left over, the same cells would give 0.13 J/m², or less if those elements reacted in turn"]}, "run_times": ["structure search with the learned potential PET-MAD (203 atoms): 989 s on 16 vCPUs (AMD EPYC).", "r²SCAN relaxation in our DFT code (203 atoms): 1,887 s on 16 vCPUs (Intel Xeon).", "r²SCAN single point in our DFT code (203 atoms): 733 s on 60 vCPUs (Intel Xeon)."]}